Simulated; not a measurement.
{"material": "amorphous As₂₀Ge₁₀Se₅₇.₄S₁₂.₆", "family": "chalcogenide glasses", "design": {"Ge": 10, "As": 20, "Sb": 0, "Si": 0, "Ga": 0, "chalcogens": {"Se": 82, "S": 18}}, "nominal_atomic_percent": {"As": 20, "Ge": 10, "Se": 57.4, "S": 12.6}, "method": "A learned potential (a NEP fitted to r²SCAN-D3) cooled 16 melts of about 400 atoms from 1400 K at 0.5 K/ps in LAMMPS. The melts were cooled under 0.1 GPa, which was then released. The densities and neighbours are the potential's, at 300 K, over the 16 that stayed amorphous. The mean coordination counts an atom's neighbours, which lie within 1.18 times the sum of the covalent radii. The neighbours are counted in the same way. The rest are means over small cells, which the potential quenched faster. r²SCAN-D3 in the DFT code relaxed the atoms without spin, in a cell whose volume the potential had set, and HSE06 was run on the result. A gap lies between a cell's highest filled and lowest empty levels at Γ. The gap without tail states leaves about four orbitals per hundred atoms out of each band. The formation energy is from the elements' crystals, with no correction. The quench is many orders of magnitude faster than any real melt's, and the glass has no hydrogen or pores, so a deposited film may be denser or lighter. This composition may crystallise or unmix when it is really melted. In tests r²SCAN-D3 lowered the potential's resting cells by 20 to 75 meV/atom, so the potential's structures are approximate.", "check_against_measurements": {"summary": "This method's density was compared with 44 bulk chalcogenide glasses. It was 5% low on average and 12% low at worst, and a change between any two was off by 4.4% (root mean square). Between like glasses of one series it did no better than keeping the volume of an atom constant. The error follows the composition, for a reason that is unchecked. Ge–As–Se glasses with at most 25% Ge and at least 60% Se were 6 to 10% too light and GeS₂ 12%, while selenides with 33 to 40% Ge were within 2%, glasses with Ga within about 3%, and tellurides 0 to 5% too light. The number density is the same quantity over the known mean mass, so it has the same errors. No deposited film was compared, and nor was any gap, formation energy or coordination number.", "properties": {"density": {"bar": "met", "least_change_taken_as_resolved": "13%"}, "number density": {"bar": "met", "least_change_taken_as_resolved": "13%"}}}, "density_g_per_cm3": {"mean": 3.848, "standard_error": 0.014}, "atoms_per_nm3": {"mean": 32.356, "standard_error": 0.113}, "mean_coordination": {"mean": 2.404, "standard_error": 0.001}, "formation_energy_ev_per_atom": {"mean": -0.07, "standard_error": 0.003}, "r2scan_gap_ev": {"mean": 1.091, "standard_error": 0.133}, "r2scan_gap_without_tail_states_ev": {"mean": 1.746, "standard_error": 0.033}, "hse06_gap_ev": {"mean": 1.631, "standard_error": 0.143}, "hse06_gap_without_tail_states_ev": {"mean": 2.324, "standard_error": 0.038}, "each_glass_density_g_per_cm3": [3.896, 3.852, 3.792, 3.79, 3.763, 3.901, 3.873, 3.859, 3.906, 3.85, 3.91, 3.858, 3.783, 3.753, 3.878, 3.902], "neighbours": {"As": {"As": {"number": 0.019, "distance_angstrom": 2.516}, "Ge": {"number": 0.002, "distance_angstrom": 2.533}, "S": {"number": 0.514, "distance_angstrom": 2.294}, "Se": {"number": 2.479, "distance_angstrom": 2.437}}, "Ge": {"As": {"number": 0.005, "distance_angstrom": 2.533}, "Ge": {"number": 0.009, "distance_angstrom": 2.796}, "S": {"number": 1.061, "distance_angstrom": 2.245}, "Se": {"number": 2.934, "distance_angstrom": 2.383}}, "S": {"As": {"number": 0.816, "distance_angstrom": 2.294}, "Ge": {"number": 0.842, "distance_angstrom": 2.245}, "S": {"number": 0.035, "distance_angstrom": 2.013}, "Se": {"number": 0.304, "distance_angstrom": 2.221}}, "Se": {"As": {"number": 0.864, "distance_angstrom": 2.437}, "Ge": {"number": 0.511, "distance_angstrom": 2.383}, "S": {"number": 0.067, "distance_angstrom": 2.221}, "Se": {"number": 0.558, "distance_angstrom": 2.364}}}, "small_cells": {"asked": 6, "relaxed": 6, "with_hse06": 6, "whose_relaxation_ended_early": 0, "with_crystalline_order": 0}, "run_times": ["a learned potential's quench at 0.5 K/ps in LAMMPS, 4 melts to a run, 4 runs (399 to 401 atoms): 5,159 to 6,015 s each on 4 vCPUs (AMD EPYC).", "a learned potential's quench of 6 small cells in LAMMPS (80 atoms): 203 s on 4 vCPUs (AMD EPYC).", "r²SCAN-D3 relaxation, 6 runs (79 to 80 atoms): 315 to 460 s each on 16 vCPUs (AMD EPYC, Intel Xeon).", "r²SCAN-D3 single point, 6 runs (79 to 80 atoms): 9 to 42 s each on 16 vCPUs (AMD EPYC, Intel Xeon).", "HSE06 single point, 6 runs (79 to 80 atoms): 27 to 104 s each on 16 vCPUs (AMD EPYC, Intel Xeon)."]}